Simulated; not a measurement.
{"formula": "Ca3MnTa3N8", "space_group": "R-3m", "property": "altermagnetism and spin splitting", "method": {"name": "r²SCAN", "program": "dft", "known_error": "Its classing of a given order agreed with a second analysis for all 137 antiferromagnets in our tests, so it is as sure as the calculated order and structure."}, "notes": ["These values belong to the calculated collinear order, which may well not be the real one, and another order would have others.", "The values leave out spin–orbit coupling.", "The remaining notes are on the crystal's structure and ground state.", "r²SCAN can give a metal moments that are too large, or that the real one lacks, and can choose the wrong order."], "caution": "The crystal's structure or ground state is in some doubt; see the notes after the results.", "structure": {"cell": {"a": 6.199, "c": 16.685}, "sites": [["Ca", "9d", 0.5, 0, 0.5], ["Mn", "3a", 0, 0, 0], ["Ta", "9e", 0.5, 0, 0], ["N", "6c", 0, 0, 0.2623], ["N", "18h", 0.1642, 0.8358, 0.0655]], "relaxed_in": "r²SCAN", "starting_structure": "a calculated one from the Alexandria database"}, "values": {"is_altermagnet": false, "largest_spin_moment_within_a_sphere_μB": 2.7}, "ground_state": {"method": "r²SCAN", "program": "dft", "energy_above_hull_meV_per_atom": 61, "magnetic_order": "antiferromagnetic", "kind_of_order_is_decided_in_this_method": false}, "notes_on_the_results": {"notes": ["In the calculated order, spins are parallel out to 6.20 Å, and opposed in all of the Mn–Mn pairs at 6.61 Å and in all at 9.06 Å. The real crystal's pattern can be another.", "It isn't an altermagnet, since a translation takes one spin's atoms to the other's, which makes the two spins' bands the same at every k-point. None of the orders that were searched is one.", "The remaining notes are on the crystal's structure and ground state.", "The magnetic order is undecided, since the lowest states are too close to rank with confidence.", "The ground state's Fermi level lies about 0.9 eV above a gap of about 0.5 eV, with 2 electrons between them for every 30 atoms.", "Without a U, r²SCAN may turn an insulating nitride with moments into a metal: in our tests HSE06 opened a gap of over 0.3 eV in 12 of 40 such metals."]}}